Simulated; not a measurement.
{"formula": "Co3MnTe4", "space_group": "P-43m", "property": "piezoelectric response", "method": {"name": "r²SCAN+U (U = 2.3 eV on Co and 1.7 eV on Mn), from the Berry phases and stresses of strained cells, the Born charges and the vibrations at Γ, at 0 K, with those charges from Berry phases, and with the electronic permittivity in PBEsol+U (U = 3.32 eV on Co and 3.9 eV on Mn), in its magnetic order and averaged over that order's domains", "program": "dft", "known_error": "In our tests of r²SCAN on three crystals like wurtzite, d₃₃ was 2 to 20% from the measured one, and a soft crystal's coefficients, or those whose electrons' and atoms' parts largely cancel, can be much further off; none of those tests was on a magnet or was in r²SCAN+U."}, "notes": ["The coefficients are the independent ones of one structural domain, in Voigt's notation, with x along a and y in the plane of a and b. e is for a held strain, and d for a free crystal. Both change sign in the inverted crystal.", "HSE06, or a U, can also open a gap in a crystal that is really a metal, and an insulator's response then doesn't apply to it.", "The remaining notes are on the crystal's structure and ground state.", "r²SCAN can give a metal moments that are too large, or that the real one lacks, and can choose the wrong order.", "r²SCAN puts the magnetic metals Cr, Fe and Co too low in energy beside many of their compounds, so this crystal's energy above the hull may be too high."], "caution": "The crystal's structure or ground state is in some doubt; see the notes after the results.", "values": {"largest_longitudinal_e_C_per_m2": 0.31, "largest_longitudinal_d_pC_per_N": 7.9, "largest_shear_d_pC_per_N": 13.8, "size_of_hydrostatic_d_pC_per_N": 0.0, "largest_longitudinal_g_mV_m_per_N": 68.2, "largest_thickness_coupling_k2_percent": 1.6, "largest_shear_thickness_coupling_k2_percent": 3.2, "largest_clamped_film_e31f_C_per_m2": 0.27, "largest_harvesting_figure_GPa": 0.65, "e_C_per_m2": {"e14": -0.27}, "d_pC_per_N": {"d14": -13.8}, "elastic_constants_GPa": {"C11": 43.4, "C12": 18.1, "C44": 19.6}}, "structure": {"cell": {"a": 5.941}, "sites": [["Co", "3c", 0, 0.5, 0.5], ["Mn", "1b", 0.5, 0.5, 0.5], ["Te", "4e", 0.2405, 0.2405, 0.2405]], "relaxed_in": "r²SCAN", "starting_structure": "a guess, made by putting other elements into a known structure and scaling its cell"}, "ground_state": {"method": "r²SCAN", "program": "dft", "energy_above_hull_meV_per_atom": 125, "magnetic_order": "antiferromagnetic"}, "notes_on_the_results": {"notes": ["In r²SCAN the gap is under 0.3 eV, so the crystal was relaxed again in r²SCAN+U, with a U of 2.3 eV on Co and 1.7 eV on Mn. These results are for that crystal, and the structure that is given is the one from which it began. The new cell is 8.3% larger, and its gap on the k-mesh is 0.94 eV.", "Perturbation theory here doesn't take r²SCAN with spin, so the electronic permittivity, on which k² and g rest in part, is PBEsol+U's. HSE06 gave no electronic permittivity. The response to a field didn't converge with the k-points of our usual mesh, and no finer one was run. So PBEsol stood in for HSE06, with a U of 3.32 eV on Co and 3.9 eV on Mn. In our tests PBEsol+U's value was 8 to 34% above HSE06's in seven magnets, and 81% in one with a narrow gap, so it doesn't compare well with another crystal's in HSE06.", "The longitudinal e is largest in size along [111], at −0.31 C/m². Of that, −0.52 comes from the electrons with the atoms held, and +0.21 from the atoms' shifts, to which the vibration at 192 cm⁻¹ (70% Co and 24% Te, by kinetic energy) gives +0.32.", "A plate's most nearly longitudinal thickness vibration has a coupling k² of up to 1.6%, with the plate's normal along [111]. Along it, the static permittivity with the cell held is 12.7, and the stiffness against stretching is 53 GPa. A shear thickness vibration's k² is up to 3.2%, with the normal along [110]. Its motion is along (x, y, z) = (0.00, 0.00, 1.00), with an e of 0.27 C/m² in size and a stiffness at zero field of 19.6 GPa. The static permittivity along that normal is 12.7.", "In a film that its substrate holds in the plane, the transverse coefficient e₃₁,f, which is the charge on its faces for a stretch in the plane, is up to 0.27 C/m² in size, with the film's normal along [001]. With that normal, e₃₁,f is −0.27 C/m² for a stretch along (x, y, z) = (0.71, 0.71, 0.00), against +0.27 for one across that. Of the −0.27, −0.45 comes from the electrons with the atoms held, and +0.18 from the atoms' shifts, to which the vibration at 192 cm⁻¹ (70% Co and 24% Te, by kinetic energy) gives +0.28. The harvesting figure e₃₁,f²/ε is up to 0.65 GPa, with the normal along [001], where the film's relative permittivity is 12.7.", "In size, the largest longitudinal d is 7.9 pC/N, along [111]. The largest voltage coefficient g of a plate with electrodes on its faces, which is d over the free crystal's permittivity, both along its normal, is 68.2 mV m/N, along [111]. The largest shear coefficient of any cut is 13.8 pC/N in size, with the field along [001], and the shear in the plane normal to the field. The crystal isn't polar, so an equal pressure on all sides gives no polarisation.", "In r²SCAN+U the crystal relaxed again to a volume 8% larger than the given structure's. So the given structure's own values may differ.", "The crystal has no gap in r²SCAN, and a separate run found one of 1.21 eV in HSE06. Spin–orbit coupling, which is left out, may narrow this gap. In our tests on 257 tellurides, it took 0.2 eV off the gap in the median, and up to 0.6.", "For comparison, the crystal was relaxed again and calculated wholly in PBEsol, with a U of 3.32 eV on Co and 3.9 eV on Mn. Against the new cell's, its volume there is 8.5% smaller. Its gap on the k-mesh is then 0.33 eV. That gives a largest longitudinal e of 0.54 C/m² and d of 15.2 pC/N. That relaxation, and any run in PBEsol with phonons or Berry phases, count in this record's times, but not in its values.", "The remaining notes are on the crystal's structure and ground state.", "Started from a learned potential's guess instead, DFT relaxes the crystal into another form, with space group Cm and 25.76 Å³ per atom, which is 6 meV per atom lower, and which the energy above the hull doesn't count.", "In its magnetic order, a distortion strains the crystal by up to 2.2% and shifts atoms by up to 0.08 Å, which is averaged out in the structure that is given.", "The ground state's bands, in r²SCAN, touch or overlap only slightly, and that functional can close a real gap."]}, "run_times": {"this_property": ["r²SCAN+U single point, 4 runs (16 atoms, spin-polarised): from 20 s (16 k-points, light settings) to 41 s (32 k-points) on 4 vCPUs, summing to 1.9 min.", "r²SCAN+U single point, 2 runs (16 atoms, spin-polarised): 36 s (128 k-points) and 40 s (108 k-points) on 16 vCPUs (Intel Xeon).", "r²SCAN+U search for the lowest filling of the orbitals, 2 runs (16 atoms, 8 k-points, spin-polarised, light settings): 63 s to 1.8 min each on 4 vCPUs.", "r²SCAN+U relaxation (16 atoms, 48 k-points, spin-polarised, 5 steps): 55 s on 16 vCPUs (Intel Xeon).", "r²SCAN+U single point with band energies, 2 runs (16 atoms, 108 k-points, spin-polarised): 30 s (bands at 8 k-points) and 1.9 min (bands at 71 k-points) on 16 vCPUs (Intel Xeon).", "r²SCAN+U finite-difference Γ-point phonons with their ground state (16 atoms, 75 k-points, spin-polarised): 19 min on 16 vCPUs (Intel Xeon).", "r²SCAN+U single point with Berry-phase polarisation, 25 runs (16 atoms, 108 k-points, spin-polarised): 35 s to 2.9 min each on 16 vCPUs (Intel Xeon), summing to 37 min.", "HSE06 single point (16 atoms, 16 k-points, spin-polarised): 9.3 min on 16 vCPUs (Intel Xeon).", "HSE06 DFPT permittivity and Born charges with their ground state (16 atoms, 16 k-points, spin-polarised): 2.3 h on 32 vCPUs (Intel Xeon).", "PBEsol+U single point, 8 runs (16 atoms, spin-polarised): from 12 s (16 k-points, light settings) to 97 s (108 k-points) on 4 vCPUs, summing to 4.4 min.", "PBEsol+U single point (16 atoms, 128 k-points, spin-polarised): 39 s on 16 vCPUs (Intel Xeon).", "PBEsol+U search for the lowest filling of the orbitals, 3 runs (16 atoms, 8 k-points, spin-polarised, light settings): 10 s to 2.6 min each on 4 vCPUs, summing to 3.4 min.", "PBEsol+U single point with band energies, 4 runs (16 atoms, spin-polarised): from 36 s (108 k-points, bands at 8 k-points) to 1.7 min (100 k-points, bands at 79 k-points) on 16 vCPUs (Intel Xeon), summing to 3.9 min.", "PBEsol+U DFPT permittivity and Born charges with their ground state (16 atoms, 108 k-points, further k-points of its own for the field's response, spin-polarised): 3.9 min on 16 vCPUs (Intel Xeon).", "PBEsol+U relaxation (16 atoms, 48 k-points, spin-polarised, 6 steps): 49 s on 16 vCPUs (Intel Xeon).", "PBEsol+U DFPT Γ-point phonons, permittivity and Born charges with their ground state (16 atoms, 100 k-points, further k-points of its own for the field's response, spin-polarised): 13 min on 16 vCPUs (Intel Xeon).", "PBEsol+U single point with Berry-phase polarisation, 7 runs (16 atoms, 256 k-points, spin-polarised): 44 s to 2.4 min each on 16 vCPUs, summing to 11 min.", "Together these used 100 vCPU-hours."]}}